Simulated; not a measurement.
{"material": "amorphous SiO₂/largely crystalline HfO₂ with an oxide layer of 50% La and 50% Pa", "family": "dipole layers between amorphous silica and largely crystalline hafnia", "design": {"dopant": "La", "codopant": "Pa", "share": 50}, "added_cations_1e14_per_cm2": {"La": 3.63, "Pa": 3.63}, "method": "Learned potentials made this structure. NEP89 quenched the two films, and PET-MAD relaxed them, and then, with every mass set to 25 u, melted the middle of the stack at 5000 K, held it at 3200 K for 4.5 ps, cooled it to 1400 K in 9 ps and then to 100 K, and relaxed it. r²SCAN at 500 eV (PAW, Γ point, dipole correction) then relaxed it for up to 12 steps, towards 0.12 eV/Å. Atoms tagged 0 stayed where the potentials put them, and those tagged 2 moved as one body. The undoped stacks' and crystalline oxides' values were calculated beforehand in the DFT code, with the same PAW files. A threshold shift is the vacuum step of a blank, which is the same stack with a layer of HfO₂, less this stack's.", "check_against_measurements": "This method missed its check: for six elements, differences between mean shifts were 0.32 V off, where 0.25 was allowed and predicting no change gives 0.44. That supports a large change's direction, and not its size. The other quantities are unchecked. No measured shift was compared for Pa.", "limits": "There is no silicon channel, gate metal or fixed charge, and the layer was put at the interface by hand. The potentials have no explicit long-range electrostatics. PET-MAD's energies favour large dipoles more than r²SCAN's do, so it probably exaggerates differences between layers. The slab's free faces can set its gap. The melt's height is fixed by an assumed volume for each oxide, which the added thickness mostly repeats.", "note": "This is one small glass. Its step scatters from glass to glass by 0.6 to 1.2 V, depending on the layer, so only the mean of many is a prediction. A state's shares are as the DFT code divides it among the atoms, and another division would give other shares.", "zero_of_the_shifts": "The blank only adds HfO₂ to HfO₂, which should shift nothing, yet its vacuum step lies 0.26 ± 0.05 V from that of the stack with no layer, for an unknown cause. So the zero of these shifts is unsure by about that much, and those from the blank were mostly more negative than the measured ones.", "threshold_shift_of_all_cells_V": {"mean": -0.387, "standard_error": 0.07, "cells": 128, "mean_from_the_stack_with_no_layer": -0.122}, "r2SCAN": {"vacuum_step_hafnia_less_silica_eV": -0.884, "slab_gap_eV": 3.038, "highest_filled_state_shares": {"O": 0.95, "Si": 0.0, "Hf": 0.04, "La": 0.0, "Pa": 0.0}, "lowest_empty_state_shares": {"O": 0.1, "Si": 0.0, "Hf": 0.01, "La": 0.01, "Pa": 0.88}, "threshold_shift_V": -0.032, "largest_force_left_eV_per_angstrom": 0.113, "dopants": {"La": {"effective_coordination_number": 6.27, "oxygen_bond_angstrom": 2.481, "share_of_its_oxygens_on_Si": 0.35, "share_of_its_oxygens_on_Hf": 0.69}, "Pa": {"effective_coordination_number": 5.3, "oxygen_bond_angstrom": 2.17, "share_of_its_oxygens_on_Si": 0.33, "share_of_its_oxygens_on_Hf": 0.62}}, "Si_O_Si_bridges": 41, "oxygens_on_one_Si": 14, "O_O_bonds": 0}, "structure_from_the_learned_potentials": {"cell_angstrom": [10.5, 10.5, 30.0], "elements": "O O O O O O O O O O Si O O Si O Si O Si Si Si O O Si O Si Si O O O O O O O O O Si Si Si Si O O O O Si Si Si Si O O O O O O Si O Si Si Si O Si Si O O O Si O O O O O O O O O Hf O O Hf O O O O Hf Hf O Hf Hf O O O O O O O Hf Hf Hf O O O Hf O O O O Hf O O O O O Hf Hf O O O O Hf O O O Hf Hf O O Hf Hf O O O Hf O Hf O O Hf Hf O Hf O Hf O O O La La O O La O O O La O O Pa O Pa O O O O O Pa Pa O O O", "tags": "111111010110011001101100110001111110100000001100101011010100010101000000212212122222111121121111122112211112221212222211212122112222211111212211111111111111111111111111", "positions_angstrom": [[1.452, 6.7, 11.421], [0.941, 3.864, 15.929], [9.315, 9.815, 10.743], [1.184, 0.522, 10.217], [9.712, 5.493, 11.258], [8.718, 1.17, 12.622], [4.453, 9.65, 6.865], [4.564, 5.387, 14.856], [8.537, 1.467, 6.416], [8.256, 7.354, 10.266], [2.929, 6.174, 11.846], [7.376, 3.233, 5.103], [0.946, 4.693, 7.105], [3.532, 3.248, 12.495], [5.813, 0.058, 10.669], [6.876, 3.673, 9.027], [5.668, 2.308, 6.628], [5.877, 9.266, 11.629], [1.372, 2.149, 10.444], [7.638, 4.477, 6.144], [7.509, 4.745, 10.054], [6.967, 2.122, 9.521], [7.037, 1.801, 5.889], [3.736, 7.984, 8.924], [9.579, 2.491, 12.492], [10.365, 10.276, 9.623], [4.227, 7.091, 6.517], [0.634, 2.072, 6.697], [2.06, 8.692, 6.998], [4.911, 9.454, 12.88], [3.955, 6.036, 10.586], [3.329, 7.152, 13.068], [0.381, 0.1, 15.372], [10.482, 2.65, 11.142], [1.308, 8.11, 15.979], [10.15, 5.696, 7.129], [8.695, 8.466, 11.354], [1.544, 3.213, 7.434], [5.978, 0.838, 9.276], [6.539, 0.26, 5.512], [0.088, 8.867, 8.831], [5.784, 6.479, 8.494], [7.687, 3.846, 7.642], [4.573, 2.698, 7.754], [8.339, 6.679, 16.214], [4.811, 7.061, 9.683], [0.469, 8.68, 7.249], [9.09, 5.178, 6.004], [6.859, 6.655, 16.936], [5.279, 3.87, 8.669], [0.23, 2.522, 13.715], [10.352, 9.984, 6.473], [2.694, 2.337, 11.387], [4.764, 9.662, 14.499], [9.738, 0.863, 8.604], [0.088, 6.421, 12.261], [5.798, 6.813, 6.887], [8.741, 5.811, 10.025], [4.536, 1.378, 8.71], [9.944, 0.983, 7.003], [3.575, 8.362, 7.335], [9.741, 7.837, 12.429], [6.461, 5.6, 6.058], [7.403, 9.001, 12.216], [6.073, 9.755, 6.728], [5.611, 7.96, 10.741], [9.519, 5.755, 8.622], [6.605, 8.215, 6.576], [3.15, 3.108, 7.094], [6.627, 10.364, 8.144], [1.504, 2.949, 9.022], [10.481, 7.232, 6.732], [4.56, 1.294, 23.079], [4.797, 5.852, 19.372], [1.058, 8.015, 24.469], [1.056, 9.269, 22.886], [10.195, 2.286, 17.932], [6.307, 5.43, 23.368], [8.406, 2.879, 15.623], [1.06, 6.543, 23.081], [6.306, 4.056, 24.839], [8.054, 9.271, 22.886], [9.808, 5.432, 23.369], [4.56, 2.763, 24.47], [5.517, 3.8, 16.991], [2.714, 6.319, 19.135], [8.218, 2.0, 17.379], [2.741, 10.374, 21.248], [8.057, 6.546, 23.079], [5.175, 2.619, 20.093], [1.543, 2.447, 19.757], [1.061, 4.018, 22.889], [4.402, 0.158, 18.863], [6.375, 0.159, 21.303], [1.231, 9.005, 20.659], [10.401, 1.241, 19.714], [9.838, 4.227, 14.698], [2.81, 1.616, 24.896], [2.808, 4.057, 24.847], [4.574, 8.312, 15.412], [1.445, 3.415, 17.819], [9.803, 1.617, 24.896], [2.81, 6.867, 24.897], [6.322, 1.2, 17.315], [3.421, 0.033, 14.751], [9.675, 6.552, 19.523], [2.657, 5.192, 21.147], [6.307, 9.307, 24.844], [8.058, 1.299, 23.07], [4.558, 6.546, 23.077], [9.73, 8.08, 20.85], [9.806, 0.181, 23.37], [4.502, 4.339, 20.74], [6.307, 6.864, 24.896], [9.808, 6.867, 24.895], [4.564, 9.27, 22.884], [4.555, 4.018, 22.888], [2.808, 0.181, 23.369], [1.02, 7.568, 19.043], [3.177, 8.044, 20.231], [1.057, 1.294, 23.086], [4.597, 9.624, 20.555], [4.56, 8.015, 24.468], [8.836, 8.706, 18.587], [2.808, 9.308, 24.838], [8.058, 2.765, 24.465], [6.456, 5.278, 18.36], [6.287, 4.85, 21.29], [8.058, 4.023, 22.883], [6.312, 1.614, 24.893], [8.057, 8.015, 24.47], [9.806, 4.059, 24.84], [6.31, 0.178, 23.368], [8.273, 5.517, 15.097], [7.547, 3.528, 18.641], [0.826, 3.998, 20.872], [8.102, 9.472, 20.534], [0.33, 5.748, 13.706], [1.058, 2.767, 24.473], [9.792, 2.724, 20.968], [2.809, 5.429, 23.373], [9.803, 9.308, 24.841], [6.335, 8.76, 19.693], [0.864, 10.102, 18.97], [6.58, 9.294, 17.349], [6.277, 3.905, 14.474], [9.947, 5.405, 21.213], [2.771, 4.68, 12.422], [8.463, 10.31, 14.349], [0.848, 5.039, 19.038], [2.574, 1.889, 17.011], [3.049, 6.364, 17.213], [7.474, 2.727, 20.909], [7.801, 6.145, 19.436], [3.155, 2.7, 14.01], [1.817, 1.457, 14.957], [8.705, 3.761, 13.026], [4.601, 2.168, 18.021], [8.35, 0.79, 19.422], [3.266, 3.976, 18.68], [9.583, 6.486, 17.264], [8.619, 0.086, 16.717], [5.127, 3.33, 12.53], [3.101, 6.694, 15.156], [10.406, 8.873, 17.149], [6.19, 10.255, 15.013], [9.983, 10.482, 21.263], [8.558, 8.193, 15.665]]}, "structure_after_r2SCAN": {"cell_angstrom": [10.5, 10.5, 30.0], "elements": "O O O O O O O O O O Si O O Si O Si O Si Si Si O O Si O Si Si O O O O O O O O O Si Si Si Si O O O O Si Si Si Si O O O O O O Si O Si Si Si O Si Si O O O Si O O O O O O O O O Hf O O Hf O O O O Hf Hf O Hf Hf O O O O O O O Hf Hf Hf O O O Hf O O O O Hf O O O O O Hf Hf O O O O Hf O O O Hf Hf O O Hf Hf O O O Hf O Hf O O Hf Hf O Hf O Hf O O O La La O O La O O O La O O Pa O Pa O O O O O Pa Pa O O O", "tags": "111111010110011001101100110001111110100000001100101011010100010101000000212212122222111121121111122112211112221212222211212122112222211111212211111111111111111111111111", "positions_angstrom": [[1.445, 6.668, 11.434], [0.969, 3.586, 15.888], [9.38, 9.779, 10.775], [1.214, 0.5, 10.19], [9.715, 5.446, 11.253], [8.652, 1.09, 12.56], [4.453, 9.65, 6.865], [4.68, 5.363, 14.804], [8.537, 1.467, 6.416], [8.284, 7.34, 10.263], [2.934, 6.166, 11.846], [7.376, 3.233, 5.103], [0.946, 4.693, 7.105], [3.524, 3.222, 12.467], [5.84, 0.049, 10.668], [6.876, 3.673, 9.027], [5.668, 2.308, 6.628], [5.919, 9.247, 11.611], [1.37, 2.127, 10.422], [7.638, 4.477, 6.144], [7.503, 4.744, 10.057], [6.969, 2.121, 9.512], [7.037, 1.801, 5.889], [3.736, 7.984, 8.924], [9.559, 2.378, 12.452], [10.376, 10.271, 9.619], [4.227, 7.091, 6.517], [0.634, 2.072, 6.697], [2.06, 8.692, 6.998], [4.939, 9.398, 12.855], [3.955, 6.042, 10.585], [3.335, 7.132, 13.077], [0.531, -0.089, 15.358], [10.466, 2.589, 11.112], [1.428, 7.902, 15.961], [10.15, 5.696, 7.129], [8.732, 8.432, 11.357], [1.544, 3.213, 7.434], [5.978, 0.838, 9.276], [6.539, 0.26, 5.512], [0.088, 8.867, 8.831], [5.784, 6.479, 8.494], [7.687, 3.846, 7.642], [4.573, 2.698, 7.754], [8.404, 6.52, 16.191], [4.814, 7.063, 9.679], [0.469, 8.68, 7.249], [9.09, 5.178, 6.004], [6.932, 6.483, 16.919], [5.279, 3.87, 8.669], [0.215, 2.313, 13.671], [10.352, 9.984, 6.473], [2.69, 2.327, 11.354], [4.892, 9.634, 14.469], [9.738, 0.863, 8.604], [0.089, 6.348, 12.275], [5.798, 6.813, 6.887], [8.747, 5.793, 10.026], [4.536, 1.378, 8.71], [9.944, 0.983, 7.003], [3.575, 8.362, 7.335], [9.746, 7.774, 12.454], [6.461, 5.6, 6.058], [7.436, 8.966, 12.206], [6.073, 9.755, 6.728], [5.641, 7.95, 10.719], [9.519, 5.755, 8.622], [6.605, 8.215, 6.576], [3.15, 3.108, 7.094], [6.627, 10.364, 8.144], [1.504, 2.949, 9.022], [10.481, 7.232, 6.732], [4.618, 1.036, 23.027], [4.868, 5.617, 19.338], [1.116, 7.757, 24.417], [1.113, 9.011, 22.834], [10.254, 2.101, 17.904], [6.365, 5.173, 23.316], [8.465, 2.696, 15.59], [1.118, 6.286, 23.029], [6.364, 3.798, 24.787], [8.112, 9.013, 22.834], [9.865, 5.174, 23.317], [4.618, 2.506, 24.418], [5.581, 3.596, 16.925], [2.801, 6.112, 19.098], [8.286, 1.803, 17.342], [2.798, 10.139, 21.182], [8.115, 6.289, 23.027], [5.195, 2.369, 20.03], [1.604, 2.238, 19.71], [1.119, 3.76, 22.837], [4.506, -0.098, 18.775], [6.439, -0.079, 21.243], [1.287, 8.789, 20.604], [10.458, 1.034, 19.676], [9.883, 4.062, 14.674], [2.867, 1.358, 24.844], [2.865, 3.799, 24.795], [4.656, 8.307, 15.409], [1.505, 3.213, 17.805], [9.861, 1.359, 24.844], [2.867, 6.61, 24.845], [6.394, 0.994, 17.26], [3.608, 0.089, 14.741], [9.755, 6.336, 19.478], [2.714, 4.965, 21.098], [6.365, 9.05, 24.792], [8.116, 1.041, 23.018], [4.616, 6.288, 23.025], [9.798, 7.844, 20.812], [9.863, -0.077, 23.318], [4.548, 4.091, 20.697], [6.364, 6.607, 24.844], [9.865, 6.609, 24.843], [4.622, 9.012, 22.832], [4.613, 3.761, 22.836], [2.865, -0.076, 23.317], [1.086, 7.38, 18.973], [3.256, 7.82, 20.176], [1.115, 1.036, 23.034], [4.676, 9.398, 20.483], [4.617, 7.757, 24.416], [8.904, 8.48, 18.558], [2.866, 9.05, 24.786], [8.116, 2.507, 24.413], [6.515, 5.066, 18.318], [6.338, 4.59, 21.223], [8.116, 3.765, 22.831], [6.37, 1.356, 24.841], [8.115, 7.758, 24.418], [9.864, 3.801, 24.788], [6.368, -0.079, 23.316], [8.329, 5.35, 15.083], [7.577, 3.291, 18.6], [0.878, 3.784, 20.834], [8.18, 9.231, 20.473], [0.338, 5.627, 13.693], [1.116, 2.509, 24.421], [9.856, 2.493, 20.935], [2.866, 5.171, 23.321], [9.86, 9.05, 24.789], [6.404, 8.516, 19.638], [0.905, 9.891, 18.894], [6.659, 9.098, 17.307], [6.323, 3.811, 14.412], [10.007, 5.177, 21.158], [2.798, 4.668, 12.411], [8.613, 10.196, 14.314], [0.927, 4.841, 18.985], [2.672, 1.744, 16.95], [3.203, 6.222, 17.192], [7.52, 2.464, 20.873], [7.893, 5.901, 19.37], [3.107, 2.669, 13.962], [1.874, 1.355, 14.926], [8.737, 3.669, 13.005], [4.676, 1.952, 17.967], [8.416, 0.576, 19.377], [3.34, 3.751, 18.644], [9.673, 6.314, 17.206], [8.75, -0.11, 16.701], [5.117, 3.256, 12.496], [3.215, 6.655, 15.166], [10.493, 8.691, 17.124], [6.349, 10.168, 14.924], [10.061, 10.243, 21.202], [8.646, 8.033, 15.644]]}, "run_times": ["melt and quench of 2 cells with the learned potential PET-MAD, 64 runs (168 atoms): 1,933 to 6,230 s each on 4 vCPUs (AMD EPYC, Intel Xeon).", "r²SCAN relaxation, 128 runs (168 atoms): 371 to 2,107 s each on 16 vCPUs (AMD EPYC, Intel Xeon).", "HSE06 single point, 4 runs (168 atoms): 621 to 896 s each on 16 vCPUs (AMD EPYC, Intel Xeon)."]}